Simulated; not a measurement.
{"formula": "Ca2Pt7AlP3", "space_group": "I-4m2", "property": "surface energy and work function", "of": {"face": "(1 1 6)", "termination": "PtP, with 2 Pt at 0.45 Å beneath it as cut"}, "method": {"name": "r²SCAN on a slab", "program": "dft", "known_error": "In our r²SCAN tests, work functions were 0.2 eV too low on average and up to 0.7 (37 faces of 16 crystals), and five elements' mean surface energies within 21% of measurement; compounds' are untested."}, "notes": ["The surface stress is rough: in our test on one face of a metal, it went from 0.8 to 1.9 N/m with the mesh and the thickness.", "The cut breaks 8.8 Pt–Pt (2.78 to 2.83 Å), 6.6 Ca–P (3.02 to 3.08 Å), 6.6 Pt–Al (2.78 to 2.83 Å) and 6.6 Pt–P (2.32 to 2.43 Å) bonds per nm², for the two new faces together.", "The slab is bare and stoichiometric. A learned potential (PET-OMat) chose its cut and starting positions, from which r²SCAN relaxed it. A reconstruction may have been missed, and no other thickness was tried.", "The values leave out spin–orbit coupling."], "structure": {"cell": {"a": 4.008, "c": 26.998}, "sites": [["Ca", "4e", 0, 0, 0.3339], ["Pt", "2a", 0, 0, 0], ["Pt", "4e", 0, 0, 0.2064], ["Pt", "4f", 0, 0.5, 0.0711], ["Pt", "4f", 0, 0.5, 0.5731], ["Al", "2b", 0, 0, 0.5], ["P", "2c", 0, 0.5, 0.25], ["P", "4e", 0, 0, 0.1219]], "relaxed_in": "r²SCAN", "starting_structure": "a calculated one from the Materials Project", "slab": {"atoms": 65, "thickness_A": 12.0, "surface_cell": {"a": 5.67, "b": 15.95, "gamma": 90.0}}}, "values": {"surface_energy_J_per_m2": 1.09, "work_function_eV": 4.45, "tensile_surface_stress_averaged_over_directions_N_per_m": 1.8, "outer_atoms_move_out_from_slab_middle_A": {"Pt": 0.07, "P": -0.07}}, "ground_state": {"method": "r²SCAN", "program": "dft", "energy_above_hull_meV_per_atom": 0, "magnetic_order": "none"}, "run_times": {"this_property": ["The learned potential PET-OMat, first guess at the structure, which DFT may not use (13 atoms): 8 s on 4 vCPUs (AMD EPYC).", "The learned potential PET-OMat, screening and relaxations of candidate slabs, 3 runs (at most 112 atoms): from 57 s (1 face) to 7.2 min (12 faces) on 16 vCPUs (AMD EPYC), summing to 9.7 min.", "r²SCAN relaxation in a fixed cell, 5 runs (cell with vacuum): from 20 s (13 atoms, 81 k-points, 5 steps) to 3.2 min (65 atoms, 21 k-points, 7 steps) on 16 vCPUs, summing to 9.5 min.", "r²SCAN single point, 10 runs: from 14 s (13 atoms, 196 k-points, cell with vacuum) to 3.3 min (26 atoms, 490 k-points) on 16 vCPUs, summing to 17 min.", "Together these used 9.6 vCPU-hours.", "These runs were for 5 cuts of its faces together."]}}